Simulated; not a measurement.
{"formula": "RbKMnO4", "space_group": "Pnma", "property": "magnetic ground state among collinear orders", "method": {"name": "r²SCAN+U (U = 1.7 eV on Mn)", "program": "dft", "known_error": "On oxides and halides with a U in our tests, it told rightly whether a magnet has a net moment or is an antiferromagnet in 158 of 184, missed measured ordered moments by 0.3 μB on average, and gave an order to 10 of 11 that really have none. Its competing phases and elements may have used any of our builds. Put on one zero, their energies agreed within 0.13 meV per atom in nine of ten, but about one magnetic run in fifty ended in another state."}, "notes": ["The moments are spins alone, and a site's is that within a sphere whose radius is about 0.4 of its atom's shortest bond.", "In our tests on oxides, the gap in r²SCAN with a U missed measured ones by 0.5 eV on average, and was about as often too wide as too narrow."], "caution": "Some of these results are doubtful; see the notes after them.", "structure": {"cell": {"a": 7.835, "b": 5.927, "c": 10.382}, "sites": [["Rb", "4c", 0.1585, 0.25, 0.0873], ["K", "4c", 0.4914, 0.25, 0.8033], ["Mn", "4c", 0.2254, 0.25, 0.4189], ["O", "4c", 0.0173, 0.25, 0.4212], ["O", "4c", 0.2968, 0.25, 0.5681], ["O", "8d", 0.2025, 0.5256, 0.844]], "relaxed_in": "r²SCAN+U (U = 1.7 eV on Mn)", "starting_structure": "a guess, made by putting other elements into another crystal's structure, and relaxing or resizing it with learned potentials"}, "values": {"magnetic_order": "ferromagnetic", "kind_of_order_is_decided_in_this_method": false, "net_moment_μB_per_formula_unit": 1.0, "magnetisation_T": 0.097, "site_moments_μB": {"Mn": 0.81}, "list_of_orders": [{"order": "parallel spins", "energy_meV_per_magnetic_atom": 0}, {"order": "spins opposed in half of the Mn–Mn pairs at 4.91 Å and all at 5.26 Å", "energy_meV_per_magnetic_atom": 0.4}, {"order": "spins opposed in half of the Mn–Mn pairs at 4.91 Å and half at 5.26 Å", "energy_meV_per_magnetic_atom": 0.5}, {"order": "spins opposed in half of the Mn–Mn pairs at 4.91 Å and none at 5.26 Å", "energy_meV_per_magnetic_atom": 0.5}, {"order": "spins opposed in all of the Mn–Mn pairs at 4.91 Å and half at 5.26 Å", "energy_meV_per_magnetic_atom": 1.2}]}, "ground_state": {"method": "r²SCAN+U", "program": "dft", "energy_above_hull_meV_per_atom": 0}, "notes_on_the_results": {"notes": ["By their coarse meshes of k-points, the list's energies can be several meV off.", "The magnetic order is undecided, since the lowest states are too close to rank with confidence. One of them has opposed spins and no net moment, and the values are for another.", "This is the lowest state found from 16 collinear starts. The list's distances and energies, per Mn, are from rougher runs with fewer k-points, on the structure relaxed from parallel spins. The gap depends on the order: in r²SCAN+U and on the same k-points, another state, with opposed spins and no net moment, has a gap that is 0.17 eV wider. In the rougher runs, an opposed order at +0.4 meV per Mn has a gap in r²SCAN+U that is 0.29 eV wider than parallel spins'. The list leaves out further states, from +0.6 up.", "The electrons with a U may settle in several states, and this is the lowest that a search found in this cell."]}}